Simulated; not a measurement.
{"material": "In₂Se₃-tet on PtTeS", "family": "stacked monolayers of unlike semiconductors", "design": {"first": "PtTeS", "second": "In2Se3-tet"}, "what": "The band offsets of one monolayer on another. The barrier for an electron is the second sheet's conduction edge less the first's, and for a hole the first's valence edge less the second's. Where a sheet's two faces are of different elements, the one named last faces the other sheet. A polar sheet's free structure may be given either way up. No sheet's stability was tested. Structures are Cartesian, in Å.", "method": "The programs are VASP 6.6.1 (our patched build r9) and our DFT code, both without spin polarisation. Each free sheet is relaxed in r²SCAN+rVV10 in VASP, within its structure type, after a rough relaxation in PBEsol. Its band edges against the vacuum are from HSE06 in VASP, plus a shift by spin–orbit coupling. Its r²SCAN edges, which are given for comparison, are also VASP's, without the coupling. For PtTeS, the spin–orbit shift is from r²SCAN in VASP. The rise in the vacuum level across PtTeS is from HSE06 in VASP, without the coupling. For In₂Se₃-tet, the spin–orbit shift is from r²SCAN in VASP. The rise in the vacuum level across In₂Se₃-tet is from HSE06 in VASP, without the coupling. A slightly strained common cell gives the spacing, the binding and the dipole that joining makes, which is added to the offsets. The stack is relaxed in r²SCAN+rVV10 in VASP, with no dipole correction, and then in our DFT code, with a dipole correction, to forces of 0.03 eV/Å. Its binding and dipole are from single points in r²SCAN+rVV10 in our DFT code, with a dipole correction and without spin–orbit coupling. The common cell stands for a twisted or incommensurate stack, on which the spacing and binding depend. The sheets' mixing of states and screening of each other are left out, as are excitons, and an alloy is one ordered cell. The check against measurements used only VASP, with spin–orbit shifts from r²SCAN, so the steps in our DFT code are untested against measurement.", "check_against_measurements": {"summary": "No barrier for electrons was scored against a measurement in this family. Five between dichalcogenides of Mo, W or Pt were missed by 0.07 eV on average (Baranowski 2017, Li 2021, Catanzaro 2023, Zhao 2024, Zhang 2025). The one that was found for another sheet, from MoS₂ into BN, is converted from two measurements for holes that disagree (Xing 2020, Huberich 2026), and the calculation is 1.3 eV under their mean. The barrier for holes failed its check, mostly through doubtful measurements that it missed by up to 2.8 eV, as from WSe₂ into SnS₂ (Zribi 2019). It was 0.4 to 0.5 eV too small into BN from three dichalcogenides (Ulstrup 2019, Sushko 2020, Magorrian 2022), and 0.4 too large from MoSe₂ into PbI₂ (Xiao 2020). From WS₂ into GaS it is 0.97 eV, against 0.58 for stoichiometric GaS and 0.92 for a sulphur-poor film (Lu 2021). The least change below is a guess from those misses. No binding energy was checked.", "properties": {"barrier for electrons": {"bar": "unchecked", "least_change_taken_as_resolved": "0.6 eV"}}, "failed": {"barrier for holes": "an error in a change of 1.12 eV, against a bar of 0.35 and 1.07 for predicting no change, mostly through three doubtful measurements among nine"}}, "caution": "Some of these results are doubtful; see the notes after them.", "first": {"name": "PtTeS", "formula": "PtTeS", "structure_type": "octahedra, like CdI₂", "edges_against_the_facing_vacuum_eV": {"r2SCAN": {"valence": -6.576, "conduction": -5.498}, "HSE06": {"valence": -6.78, "conduction": -5.339}, "HSE06_with_spin_orbit_shift": {"valence": -6.597, "conduction": -5.367}}, "edges_in_this_cell's_zone": ["Γ", "K"], "gap_eV": 1.23, "least_direct_gap_eV": 1.786, "vacuum_rise_from_far_to_facing_side_eV": 1.621, "before_relaxing": {"symbols": ["S", "Pt", "Te"], "cell": [[3.4463, 0.0, 0.0], [-1.72315, 2.984583, 0.0], [0.0, 0.0, 17.243592]], "positions": [[-0.0, 1.989722, 7.0], [0.0, 0.0, 8.359818], [1.72315, 0.994861, 10.243592]]}, "relaxed": {"symbols": ["S", "Pt", "Te"], "cell": [[3.755893, 0.0, 0.0], [-1.877947, 3.252699, 0.0], [0.0, 0.0, 16.6527]], "positions": [[-0.0, 2.168466, 7.0], [-0.0, 0.0, 8.208981], [1.877947, 1.084233, 9.6527]]}}, "second": {"name": "In2Se3-tet", "formula": "In2Se3", "structure_type": "the polar α form, whose octahedral In is nearer the other sheet for oct, and whose tetrahedral In for tet", "edges_against_the_facing_vacuum_eV": {"r2SCAN": {"valence": -5.31, "conduction": -4.104}, "HSE06": {"valence": -5.556, "conduction": -3.999}, "HSE06_with_spin_orbit_shift": {"valence": -5.501, "conduction": -3.997}}, "edges_in_this_cell's_zone": ["Γ", "Γ"], "gap_eV": 1.504, "least_direct_gap_eV": 1.504, "vacuum_rise_from_far_to_facing_side_eV": -1.433, "before_relaxing": {"symbols": ["Se", "In", "Se", "In", "Se"], "cell": [[4.0348, 0.0, 0.0], [-2.0174, 3.494239, 0.0], [0.0, 0.0, 20.217328]], "positions": [[0.0, 0.0, 7.0], [0.0, 2.329493, 8.199109], [0.0, 2.329493, 10.819109], [2.0174, 1.164746, 12.018218], [0.0, 0.0, 13.217328]]}, "relaxed": {"symbols": ["Se", "In", "Se", "In", "Se"], "cell": [[4.032916, 0.0, 0.0], [-2.016458, 3.492607, 0.0], [0.0, 0.0, 20.744168]], "positions": [[0.0, 0.0, 7.0], [-0.0, 2.328405, 8.237844], [-0.0, 2.328405, 10.748834], [2.016458, 1.164202, 12.42927], [0.0, 0.0, 13.744168]]}}, "alignment": "type II, with electrons in PtTeS and holes in In₂Se₃-tet, 0.42 eV apart", "barriers_from_first_into_second_eV": {"electron": 1.089, "hole": -0.815}, "stack": {"principal_strains": [[0.0159, 0.0159], [-0.0152, -0.0152]], "spacing_A": 3.231, "rigid_binding_meV_per_A2": 14.29, "rise_of_second_sheet_by_the_dipole_eV": -0.281, "before_relaxing": {"symbols": ["S", "Pt", "Te", "S", "Pt", "Te", "S", "Pt", "Te", "S", "Pt", "Te", "S", "Pt", "Te", "S", "Pt", "Te", "S", "Pt", "Te", "S", "Pt", "Te", "S", "Pt", "Te", "S", "Pt", "Te", "S", "Pt", "Te", "S", "Pt", "Te", "S", "Pt", "Te", "Se", "In", "Se", "In", "Se", "Se", "In", "Se", "In", "Se", "Se", "In", "Se", "In", "Se", "Se", "In", "Se", "In", "Se", "Se", "In", "Se", "In", "Se", "Se", "In", "Se", "In", "Se", "Se", "In", "Se", "In", "Se", "Se", "In", "Se", "In", "Se", "Se", "In", "Se", "In", "Se", "Se", "In", "Se", "In", "Se", "Se", "In", "Se", "In", "Se", "Se", "In", "Se", "In", "Se"], "cell": [[13.757916, 0.0, 0.0], [-6.878957, 11.914703, 0.0], [0.0, 0.0, 26.735868]], "positions": [[-1.587451, 9.470661, 9.6527], [-3.174903, 10.998187, 8.443719], [-3.704054, 8.85965, 7.0], [2.116603, 8.554145, 9.6527], [0.529151, 10.081672, 8.443719], [-0.0, 7.943135, 7.0], [5.820657, 7.63763, 9.6527], [4.233205, 9.165156, 8.443719], [3.704054, 7.026619, 7.0], [9.524711, 6.721114, 9.6527], [7.937259, 8.24864, 8.443719], [7.408108, 6.110104, 7.0], [-0.529151, 5.804599, 9.6527], [-2.116602, 7.332125, 8.443719], [-2.645753, 5.193588, 7.0], [3.174904, 4.888083, 9.6527], [1.587452, 6.415609, 8.443719], [1.058301, 4.277072, 7.0], [6.878958, 3.971567, 9.6527], [5.291506, 5.499094, 8.443719], [4.762355, 3.360557, 7.0], [10.583012, 3.055052, 9.6527], [8.99556, 4.582578, 8.443719], [8.466409, 2.444041, 7.0], [0.52915, 2.138536, 9.6527], [-1.058301, 3.666062, 8.443719], [12.170463, 1.527526, 7.0], [4.233205, 1.222021, 9.6527], [2.645753, 2.749547, 8.443719], [2.116602, 0.61101, 7.0], [7.937259, 0.305505, 9.6527], [6.349807, 1.833031, 8.443719], [-1.058301, 11.609197, 7.0], [4.762356, 11.303692, 9.6527], [10.053861, 0.916516, 8.443719], [2.645753, 10.692682, 7.0], [-5.291506, 10.387177, 9.6527], [0.0, 0.0, 8.443719], [6.349807, 9.776166, 7.0], [3.749479, 10.098919, 12.9917], [4.895972, 8.113135, 14.229544], [4.895972, 8.113135, 16.740534], [2.602986, 8.113136, 18.42097], [3.749479, 10.098919, 19.735868], [7.188958, 8.113135, 12.9917], [8.335451, 6.127351, 14.229544], [8.335451, 6.127351, 16.740534], [6.042465, 6.127352, 18.42097], [7.188958, 8.113135, 19.735868], [-3.129478, 10.098919, 12.9917], [-1.982985, 8.113135, 14.229544], [-1.982985, 8.113135, 16.740534], [-4.275972, 8.113136, 18.42097], [-3.129478, 10.098919, 19.735868], [0.31, 8.113135, 12.9917], [1.456493, 6.127351, 14.229544], [1.456493, 6.127351, 16.740534], [-0.836493, 6.127352, 18.42097], [0.31, 8.113135, 19.735868], [3.749479, 6.127351, 12.9917], [4.895972, 4.141567, 14.229544], [4.895972, 4.141567, 16.740534], [2.602986, 4.141568, 18.42097], [3.749479, 6.127351, 19.735868], [7.188958, 4.141568, 12.9917], [8.335451, 2.155784, 14.229544], [8.335451, 2.155784, 16.740534], [6.042465, 2.155784, 18.42097], [7.188958, 4.141568, 19.735868], [10.628437, 2.155784, 12.9917], [11.77493, 0.17, 14.229544], [11.77493, 0.17, 16.740534], [9.481944, 0.17, 18.42097], [10.628437, 2.155784, 19.735868], [-3.129479, 6.127351, 12.9917], [-1.982986, 4.141567, 14.229544], [-1.982986, 4.141567, 16.740534], [9.481944, 4.141568, 18.42097], [-3.129479, 6.127351, 19.735868], [0.31, 4.141568, 12.9917], [1.456493, 2.155784, 14.229544], [1.456493, 2.155784, 16.740534], [-0.836493, 2.155784, 18.42097], [0.31, 4.141568, 19.735868], [3.749479, 2.155784, 12.9917], [4.895972, 0.17, 14.229544], [4.895972, 0.17, 16.740534], [2.602986, 0.17, 18.42097], [3.749479, 2.155784, 19.735868], [7.188958, 0.17, 12.9917], [1.456494, 10.098919, 14.229544], [1.456494, 10.098919, 16.740534], [-0.836493, 10.098919, 18.42097], [7.188958, 0.17, 19.735868], [0.31, 0.17, 12.9917], [-5.422464, 10.098919, 14.229544], [-5.422464, 10.098919, 16.740534], [6.042465, 10.098919, 18.42097], [0.31, 0.17, 19.735868]]}, "relaxed": {"symbols": ["S", "Pt", "Te", "S", "Pt", "Te", "S", "Pt", "Te", "S", "Pt", "Te", "S", "Pt", "Te", "S", "Pt", "Te", "S", "Pt", "Te", "S", "Pt", "Te", "S", "Pt", "Te", "S", "Pt", "Te", "S", "Pt", "Te", "S", "Pt", "Te", "S", "Pt", "Te", "Se", "In", "Se", "In", "Se", "Se", "In", "Se", "In", "Se", "Se", "In", "Se", "In", "Se", "Se", "In", "Se", "In", "Se", "Se", "In", "Se", "In", "Se", "Se", "In", "Se", "In", "Se", "Se", "In", "Se", "In", "Se", "Se", "In", "Se", "In", "Se", "Se", "In", "Se", "In", "Se", "Se", "In", "Se", "In", "Se", "Se", "In", "Se", "In", "Se", "Se", "In", "Se", "In", "Se"], "cell": [[13.757916, 0.0, 0.0], [-6.878957, 11.914703, 0.0], [0.0, 0.0, 26.729431]], "positions": [[-1.603702, 9.48296, 9.667747], [-3.194005, 10.99343, 8.464588], [-3.734411, 8.852587, 7.066615], [2.107164, 8.575506, 9.682808], [0.514652, 10.08881, 8.478676], [-0.02371, 7.940483, 7.103174], [5.779918, 7.637727, 9.648329], [4.206056, 9.179953, 8.479591], [3.654615, 7.046085, 7.081437], [9.461448, 6.729753, 9.642121], [7.898357, 8.257022, 8.462352], [7.359761, 6.133007, 7.035971], [-0.567212, 5.815728, 9.692259], [-2.145836, 7.341136, 8.495743], [-2.656802, 5.215088, 7.067795], [3.15543, 4.86398, 9.660141], [1.560775, 6.422029, 8.513679], [1.040227, 4.293683, 7.090708], [6.842871, 3.965566, 9.589721], [5.253087, 5.501286, 8.449938], [4.722874, 3.363213, 7.034621], [10.541596, 3.087019, 9.62013], [8.960815, 4.598787, 8.42945], [8.451966, 2.45737, 7.014164], [0.512879, 2.138918, 9.662819], [-1.080268, 3.68412, 8.483579], [12.17338, 1.553493, 7.053205], [4.233673, 1.205905, 9.621952], [2.624705, 2.74559, 8.467027], [2.098003, 0.603998, 7.054251], [7.935966, 0.336412, 9.608998], [6.330426, 1.833194, 8.416024], [-1.079792, 11.584676, 7.044784], [4.746024, 11.339668, 9.647555], [10.039086, 0.938943, 8.43747], [2.626987, 10.700933, 7.059315], [-5.318751, 10.388745, 9.656976], [-0.019582, 0.012014, 8.46881], [6.315049, 9.794876, 7.056867], [3.759454, 10.080895, 12.862211], [4.929447, 8.11039, 14.139215], [4.922652, 8.108284, 16.646151], [2.616572, 8.109837, 18.318785], [3.76212, 10.080364, 19.687332], [7.231943, 8.105747, 12.874594], [8.381896, 6.139049, 14.175056], [8.358123, 6.121414, 16.679498], [6.056518, 6.125821, 18.373571], [7.206313, 8.115434, 19.696876], [-3.122427, 10.113963, 12.861412], [-1.962007, 8.117369, 14.115248], [-1.970362, 8.112325, 16.623773], [-4.26137, 8.106221, 18.34931], [-3.111903, 10.086245, 19.688108], [0.316764, 8.111403, 12.820317], [1.469379, 6.125789, 14.095983], [1.475599, 6.121265, 16.60589], [-0.818328, 6.120602, 18.309852], [0.326457, 8.097467, 19.66075], [3.788064, 6.134475, 12.859806], [4.905684, 4.158431, 14.177306], [4.9192, 4.139409, 16.681444], [2.619948, 4.138089, 18.337312], [3.749478, 6.131324, 19.680178], [7.224011, 4.136739, 12.950616], [8.353256, 2.135526, 14.206537], [8.348983, 2.147788, 16.708769], [6.057518, 2.149314, 18.401843], [7.204752, 4.145086, 19.722828], [10.632682, 2.120012, 12.911598], [11.793715, 0.1344, 14.155995], [11.788679, 0.156678, 16.66197], [9.498497, 0.163813, 18.377098], [10.65907, 2.14817, 19.707037], [-3.100155, 6.106393, 12.869509], [-1.953778, 4.124692, 14.140158], [-1.970058, 4.126542, 16.646806], [9.50065, 4.136353, 18.386937], [-3.093694, 6.130066, 19.685385], [0.324388, 4.128612, 12.83435], [1.45073, 2.153802, 14.137664], [1.468812, 2.148097, 16.644859], [-0.815544, 2.150622, 18.347827], [0.32826, 4.147166, 19.669393], [3.760718, 2.179155, 12.900454], [4.883109, 0.174755, 14.171359], [4.905286, 0.173615, 16.675903], [2.618414, 0.162196, 18.357601], [3.749515, 2.155179, 19.702345], [7.180772, 0.172169, 12.922935], [1.46586, 10.07161, 14.135131], [1.470182, 10.095951, 16.642275], [-0.823504, 10.088924, 18.341387], [7.20157, 0.145246, 19.709103], [0.316389, 0.160613, 12.858144], [-5.40504, 10.104378, 14.144592], [-5.406325, 10.09678, 16.651648], [6.057597, 10.09544, 18.351579], [0.325905, 0.165728, 19.691909]]}}, "notes_on_the_results": {"warnings": ["Whatever its alignment is said to be, the junction has next to no gap, by HSE06's or r²SCAN's edges or at the k-points of the strained stack. Electrons can then cross between the sheets, which the stack's coarse k-mesh counts badly, so the dipole, the barriers and the type of alignment are unreliable."]}, "run_times": ["relaxation in r²SCAN+rVV10, in our DFT code (99 atoms): 282 s on 16 vCPUs (AMD EPYC).", "single point in r²SCAN+rVV10, in our DFT code, 3 runs (39 to 99 atoms): 36 to 80 s each on 16 vCPUs (AMD EPYC)."]}